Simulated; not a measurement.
{"formula": "Y3AsO7", "space_group": "Cmcm", "property": "Seebeck coefficient against doping and temperature", "of": {"carriers": "holes"}, "method": {"name": "Boltzmann equation at a constant relaxation time, on HSE06's bands with spin–orbit coupling, as our own script fitted them to its levels and r²SCAN's", "program": "The DFT code and BoltzTraP2 26.3.1", "known_error": "In our only tests with gaps over 1 eV in r²SCAN, on three oxides and TiCoSb, whose gaps reach 2.2 eV, it fell short of all 14 measured coefficients, typically by a third."}, "notes": ["BoltzTraP2 interpolated the bands from 109 k-points that symmetry leaves distinct, and misses further points near the edges by about 2 meV.", "Each mass is that of one parabolic band with as many holes and the same conductivity or Seebeck coefficient.", "The values without an axis are for grains of all orientations side by side.", "While one sign of carrier conducts, the coefficient depends on how the relaxation time changes with energy, and not on its length. The second set of values has scattering in proportion to the density of states, which in doped crystals missed measurements by more, nearly always falling short, and sometimes had the wrong sign.", "The highest power factor is sought among the dopings of 10¹⁷ to 10²¹ per cm³ that give the coefficient the carriers' own sign, and leave the Fermi level within 0.5 eV of the gap.", "Doping only moves the Fermi level in the static crystal's bands, which is crude at 10²¹ per cm³. Phonon drag and polarons are left out, and whether the crystal can be so doped or so heated isn't calculated.", "The remaining notes are on the crystal's structure and ground state.", "The gap in r²SCAN is typically 20 to 30% too narrow, by our tests."], "structure": {"cell": {"a": 7.271, "b": 10.278, "c": 7.287}, "sites": [["Y", "4a", 0, 0, 0], ["Y", "8g", 0.2334, 0.2683, 0.25], ["As", "4b", 0, 0.5, 0], ["O", "4c", 0, 0.1363, 0.25], ["O", "4c", 0, 0.4428, 0.25], ["O", "4c", 0, 0.8704, 0.25], ["O", "16h", 0.183, 0.3795, 0.5289]], "relaxed_in": "r²SCAN", "starting_structure": "a guess, made by putting other elements into another crystal's structure, and relaxing or resizing it with learned potentials"}, "values": {"net_doping_per_cm3": [1e+18, 1e+19, 1e+20, 1e+21], "seebeck_coefficient_microvolt_per_K": {"300 K": [560, 363, 177, 55], "600 K": [657, 459, 266, 105], "900 K": [720, 522, 326, 149]}, "seebeck_coefficient_with_scattering_by_density_of_states_microvolt_per_K": {"300 K": [504, 308, 128, 6], "600 K": [592, 394, 201, 32], "900 K": [649, 451, 254, 71]}, "seebeck_coefficient_by_axis_microvolt_per_K": {"a": {"300 K": [560, 363, 178, 56], "600 K": [658, 460, 266, 104], "900 K": [718, 520, 324, 144]}, "b": {"300 K": [554, 357, 171, 30], "600 K": [640, 442, 248, 79], "900 K": [701, 503, 307, 131]}, "c": {"300 K": [562, 365, 179, 66], "600 K": [667, 469, 277, 123], "900 K": [737, 539, 344, 169]}}, "conductivity_over_relaxation_time_1e18_per_ohm_m_s": {"300 K": [0.019, 0.19, 1.8, 14], "600 K": [0.016, 0.16, 1.5, 11], "900 K": [0.011, 0.11, 1.1, 8.7]}, "conductivity_over_relaxation_time_by_axis_1e18_per_ohm_m_s": {"a": {"300 K": [0.036, 0.36, 3.5, 27], "600 K": [0.03, 0.3, 2.9, 22], "900 K": [0.022, 0.22, 2.1, 16]}, "b": {"300 K": [0.0093, 0.092, 0.88, 5.6], "600 K": [0.0071, 0.07, 0.67, 4.3], "900 K": [0.0047, 0.047, 0.45, 3.2]}, "c": {"300 K": [0.012, 0.12, 1.2, 9.7], "600 K": [0.01, 0.1, 1.0, 8.1], "900 K": [0.008, 0.079, 0.78, 6.5]}}, "fermi_level_below_the_valence_band_top_eV": {"300 K": [-0.1, -0.04, 0.03, 0.18], "600 K": [-0.27, -0.15, -0.02, 0.15], "900 K": [-0.47, -0.29, -0.11, 0.1]}, "conductivity_mass_in_electron_masses": {"300 K": [1.5, 1.5, 1.5, 2.0], "600 K": [1.8, 1.8, 1.9, 2.5], "900 K": [2.5, 2.5, 2.5, 3.2]}, "seebeck_mass_in_electron_masses": {"300 K": [1.7, 1.7, 1.7, 1.9], "600 K": [1.8, 1.8, 1.8, 1.9], "900 K": [1.9, 1.9, 1.9, 2.0]}, "highest_power_factor_over_relaxation_time_1e10_W_per_m_K2_s": {"300 K": 6.0, "600 K": 14, "900 K": 20}, "doping_at_that_power_factor_per_cm3": {"300 K": 2e+20, "600 K": 4e+20, "900 K": 7e+20}, "seebeck_coefficient_at_that_power_factor_microvolt_per_K": {"300 K": 137, "600 K": 157, "900 K": 173}, "gap_of_these_bands_eV": 4.6}, "ground_state": {"method": "r²SCAN", "program": "dft", "energy_above_hull_meV_per_atom": 33, "magnetic_order": "none"}, "notes_on_the_results": {"notes": ["The bands are r²SCAN's, corrected by a fit to HSE06's own levels at 38 k-points. Near the edges the fit misses a point that is left out of it by about 5 meV, on average.", "The bands have a gap of 4.60 eV, against a gap of 3.51 eV in r²SCAN with spin–orbit coupling.", "Within 0.3 eV of their top, the valence bands have maxima at the zone-boundary point k = (0, 1, 0) (one valley) and at a point near k = (0.43, 0, 0) (2 valleys, 0.27 eV lower). Here k is in the reciprocal axes of the conventional cell. Valleys with a barrier of under 15 meV between them count as one."]}, "run_times": {"this_property": ["r²SCAN+SOC single point with band energies, 6 runs (22 atoms, 48 k-points): from 7 s (bands at 4 k-points) to 39 s (bands at 47 k-points) on 16 vCPUs, summing to 2.2 min.", "Gaussian-process model of a hybrid's correction to the bands, 3 runs: 1 to 2 s each on 4 vCPUs (AMD EPYC), summing to 4 s.", "HSE06+SOC single point with band energies, 5 runs (22 atoms, 3×3×3 k-mesh, bands at 6 k-points, light settings): 2.2 to 2.8 min each on 32 vCPUs (Intel Xeon), summing to 12 min.", "BoltzTraP2, band interpolation and Boltzmann transport (22 atoms, 13 bands, 109 irreducible k-points): 3 s on 4 vCPUs (AMD EPYC).", "BoltzTraP2, band interpolation and search for valleys (22 atoms, 13 bands, 109 irreducible k-points): 2 s on 4 vCPUs (AMD EPYC).", "Together these used 6.7 vCPU-hours."]}}